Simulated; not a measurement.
{"film": "amorphous In–Ga–Zn oxide (In:Ga:Zn = 4:1:1)", "defect": "an oxygen vacancy", "method": "Plane-wave PAW DFT in VASP 6.6.1, with the potentials In_d, Ga_d_GW, Zn, O and H, at 450 eV, in a periodic amorphous cell of about 72 metal atoms, made self-consistent at the one k-point (¼, ¼, ¼). Each run begins with a rough one in PBEsol, which in a charged cell gives a BRMIX warning, as it starts from neutral atoms. Every run is a single point at a structure that r²SCAN relaxed in our DFT code, in a cell that a learned potential had quenched. A defect's structure is a minimum from a search about one site. It needn't be the lowest there, nor its charge the stable one. The cell has one defect for about 100 O, and a uniform background cancels any charge. Its O are matched to the perfect film's by the least movement, which also names any vacant site, and a distance from the defect is from the nearest of that site and its H. The O K edge is the absorption of X-rays by one O's 1s electron, in the dipole approximation, as the mean of three polarisations. The cell is made self-consistent, without spin, with a whole 1s electron or half of one taken from that O and from the cell, in the meta-GGA r²SCAN or LAK. With that density held, the empty levels are found at four special k-points. A line's energy is its level, plus the cost in total energy of the whole hole in the same functional, plus one constant for each method, which puts crystalline ZnO's highest peak at 537.6 eV, the median of seven published spectra, which span 1.1 eV. Lines are Gaussians, 1 eV wide at half height, and there are no vibrations or excitations of a second electron. Everything is for 528 to 548 eV. The edge is where the cross-section first reaches 0.25 Mb, the mean energy is weighted by it, and a peak is a maximum that stands out by 3% of the highest. An initial-state shift is the depth of r²SCAN's 1s level with no hole, less the mean in the perfect cell. For that, the levels of the half of the atoms that lie furthest from the defect are aligned with the perfect cell's. The O is the hydroxyl's, or at a vacancy the one within 4 Å whose level the vacancy changes most, up or down. It's compared with the O at the same site of the perfect film. A film's spectrum would be the mean over all its O. In, Ga and Zn count as bonded to O within 2.65, 2.35 and 2.5 Å, and to H within 2.45, 2.2 and 2.25, and H to O within 1.3.", "film's_making": "The film is modelled by 7 cubic, periodic and stoichiometric cells of 174 atoms, with no surface and no hydrogen of their own. A learned potential cooled each from a melt, at 10 K/ps from 1,900 to 700 K, at no pressure. 1 more of this film's cells was dropped for beginning to crystallise. r²SCAN relaxed the cells to zero pressure, though a cube keeps a shear stress of about 1 GPa, and aged them: it put a vacancy (neutral, and +2) or a proton at each O, or a hydride beside each metal atom, relaxed, undid that and relaxed again, and kept any form that was over 0.04 eV lower with no O–O or metal–metal bond. A wider search can still find lower ones. A sputtered or ALD film isn't made so, and its structure may differ.", "known_errors": "At three sites in r²SCAN with a whole hole, a 3×3×3 mesh in place of the four k-points changed the cross-section by 1% on average, and moved the edge and peaks by at most 0.1 eV, though a faint peak can come or go. No larger cell was tried, and no second code has repeated a spectrum.", "lab_check": "Six measured peaks of crystalline β-Ga₂O₃, In₂O₃ and Mg(OH)₂ were compared with our nearest ones. On the scale that we had fixed beforehand, from the highest peaks of ZnO and MgO, r²SCAN's with a whole hole were 1.0 eV off on average, or 30% of the peaks' spacing, which misses our bar of 15%. That matched different peaks of MgO, so after seeing the spectra we set the scale here on ZnO alone. On it the miss is 0.5 eV (15%) with a whole hole in either functional, which is no fresh test. Half a hole does as well on the oxides, but gives no separate first peak in the hydroxide. The heights weren't checked, and we found no measured spectrum of a film like these or of a defect.", "series": "O K edges: oxygen vacancies in amorphous In–Ga–Zn oxide (In:Ga:Zn = 4:1:1)", "cell": {"name": "cell 3, site 163", "atoms_with_no_defect": "In48 Ga12 Zn12 O102", "side_Å": 13.18, "film's_density_g/cm³": 6.37}, "charge": "0", "metals_about_the_vacant_site_in_the_perfect_film": "In4", "atoms_within_4_Å_of_the_defect_or_described_below,_by_their_numbers_in_this_cell,_xyz_in_Å": "the vacant site: 0.00 0.00 0.00; In 17: 1.15 0.74 -0.85; In 40: -1.11 -1.43 -0.74; In 41: -0.78 1.55 1.34; O 123: -0.71 -1.94 1.30; O 166: 2.39 0.04 0.86; In 31: 1.23 -1.47 1.78; O 116: 1.05 2.49 0.49; O 125: 0.07 0.27 2.88; O 113: -2.68 1.02 0.51; O 145: -1.59 -0.42 -2.44; O 142: 2.34 -0.72 -1.87; O 119: 0.33 2.17 -2.22; O 133: 2.23 -2.56 0.24; O 76: -1.41 3.29 0.11; O 120: -0.29 -3.17 -1.73; O 134: -3.04 -2.06 0.13; Ga 55: -3.56 -0.49 1.06; In 37: 1.82 -2.96 -1.83; In 4: -1.18 1.38 -3.48", "about_this_form": ["In r²SCAN this form's highest filled level lies over the conduction edge or within 0.3 eV of it, so in a larger cell the band may take its electrons."], "O": "atom 123", "is": "the most changed O within 4 Å", "neighbours_(and_how_many_O_each_metal_has)": "In at 2.05 Å (5 O), In at 2.07 Å (5 O), In at 2.14 Å (4 O)", "from_the_defect_Å": 2.44, "in_the_perfect_film": "In at 2.00 Å (5 O), In at 2.06 Å (6 O), In at 2.19 Å (5 O)", "moved_from_there_Å": 0.18, "initial-state_shift_in_r²SCAN_eV": -0.01, "of_which_the_change_from_the_perfect_film_eV": 0.63, "absorption_in_the_perfect_film": {"cross-section_in_Mb_at_every_0.5_eV_from_528_eV": {"r²SCAN, whole hole": "0.00 0.00 0.00 0.01 0.03 0.09 0.22 0.44 0.74 0.94 0.84 0.61 0.51 0.52 0.58 0.61 0.63 0.61 0.53 0.46 0.46 0.54 0.62 0.63 0.59 0.59 0.53 0.47 0.51 0.56 0.54 0.46 0.37 0.34 0.37 0.38 0.34 0.33 0.35 0.37 0.35", "r²SCAN, half a hole": "0.00 0.00 0.01 0.03 0.07 0.14 0.25 0.45 0.76 0.98 0.90 0.74 0.63 0.61 0.66 0.72 0.76 0.69 0.58 0.54 0.59 0.68 0.73 0.70 0.71 0.67 0.57 0.57 0.65 0.67 0.62 0.50 0.44 0.47 0.48 0.43 0.38 0.39 0.39 0.39 0.39", "LAK, whole hole": "0.00 0.00 0.00 0.01 0.04 0.11 0.24 0.46 0.73 0.88 0.77 0.57 0.50 0.54 0.61 0.63 0.63 0.58 0.50 0.44 0.44 0.50 0.58 0.59 0.58 0.59 0.51 0.46 0.50 0.55 0.52 0.45 0.36 0.34 0.37 0.37 0.32 0.32 0.35 0.36 0.34"}, "peaks_in_eV_(and_Mb)": {"r²SCAN, whole hole": "532.6 (0.94), 536.2 (0.63), 539.3 (0.63), 542.6 (0.56), 545.3 (0.39)", "r²SCAN, half a hole": "532.6 (0.99), 535.9 (0.76), 538.9 (0.73), 542.4 (0.68), 544.8 (0.48)", "LAK, whole hole": "532.5 (0.88), 535.9 (0.63), 539.3 (0.60), 542.6 (0.55), 545.2 (0.38)"}, "edge_eV": {"r²SCAN, whole hole": 531.09, "r²SCAN, half a hole": 531.01, "LAK, whole hole": 531.02}, "mean_energy_eV": {"r²SCAN, whole hole": 538.53, "r²SCAN, half a hole": 538.59, "LAK, whole hole": 538.5}}, "absorption_with_the_defect": {"cross-section_in_Mb_at_every_0.5_eV_from_528_eV": {"r²SCAN, whole hole": "0.00 0.00 0.00 0.01 0.05 0.15 0.27 0.44 0.75 1.05 0.90 0.56 0.44 0.50 0.62 0.69 0.72 0.68 0.55 0.47 0.43 0.42 0.47 0.55 0.55 0.54 0.54 0.47 0.47 0.49 0.46 0.42 0.38 0.33 0.32 0.35 0.36 0.35 0.36 0.38 0.39", "r²SCAN, half a hole": "0.00 0.00 0.01 0.06 0.14 0.22 0.33 0.53 0.85 1.10 0.95 0.66 0.58 0.66 0.72 0.81 0.88 0.77 0.63 0.55 0.52 0.54 0.61 0.63 0.64 0.67 0.59 0.55 0.58 0.57 0.53 0.48 0.40 0.39 0.41 0.42 0.40 0.39 0.41 0.41 0.41", "LAK, whole hole": "0.00 0.00 0.00 0.01 0.07 0.17 0.29 0.48 0.77 0.99 0.80 0.50 0.43 0.52 0.65 0.71 0.73 0.63 0.50 0.43 0.40 0.40 0.45 0.51 0.53 0.54 0.53 0.46 0.46 0.47 0.44 0.41 0.36 0.31 0.32 0.35 0.35 0.34 0.36 0.38 0.38"}, "peaks_in_eV_(and_Mb)": {"r²SCAN, whole hole": "532.6 (1.07), 536.0 (0.72), 539.7 (0.56), 542.5 (0.49)", "r²SCAN, half a hole": "532.6 (1.11), 535.9 (0.88), 540.4 (0.67), 542.1 (0.59), 545.3 (0.42)", "LAK, whole hole": "532.5 (0.99), 535.8 (0.73), 540.7 (0.55)"}, "edge_eV": {"r²SCAN, whole hole": 530.93, "r²SCAN, half a hole": 530.67, "LAK, whole hole": 530.83}, "mean_energy_eV": {"r²SCAN, whole hole": 538.34, "r²SCAN, half a hole": 538.25, "LAK, whole hole": 538.31}}, "change_from_the_perfect_film_eV": {"edge": {"r²SCAN, whole hole": -0.17, "r²SCAN, half a hole": -0.34, "LAK, whole hole": -0.19}, "mean energy": {"r²SCAN, whole hole": -0.19, "r²SCAN, half a hole": -0.34, "LAK, whole hole": -0.19}}, "run_times": ["r²SCAN ground state, with core levels and field gradients, in VASP, 2 runs (173 to 174 atoms): 433 to 561 s each on 16 vCPUs (AMD EPYC).", "r²SCAN single point with a core hole, and its absorption at that density, in VASP, 2 runs (173 to 174 atoms): 2,877 to 3,315 s each on 16 vCPUs (AMD EPYC).", "r²SCAN single point with half a core hole, and its absorption at that density, in VASP, 2 runs (173 to 174 atoms): 2,768 to 2,999 s each on 16 vCPUs (AMD EPYC).", "LAK single point with a core hole, and its absorption at that density, in VASP, 2 runs (173 to 174 atoms): 2,217 to 3,169 s each on 16 vCPUs (AMD EPYC, Intel Xeon).", "LAK ground state, with core levels and field gradients, in VASP, 2 runs (173 to 174 atoms): 583 to 641 s each on 16 vCPUs (Intel Xeon)."]}